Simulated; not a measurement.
{"formula": "Mn2Co", "space_group": "Imma", "property": "orbital make-up of the electronic states", "method": {"name": "r²SCAN, with Löwdin's projections of the states", "program": "our DFT code", "known_error": "In our tests on 61 crystals, our DFT code and VASP agreed within 0.05 eV on a centre and 1 point on a share nine times in ten, but another choice of orbitals often changes a share by 10 to 60% of itself, and typically moves a centre by 0.1 eV, or by 0.3 for an early metal's d and 0.7 for a metal's p."}, "notes": ["Our DFT code projects the states on free atoms' orbitals, made orthogonal by Löwdin's method, and our own script averages over energy, so counts and shares are approximate.", "A shell's centre is the mean energy of the middle 80% of its filled states, over all its element's atoms, and its marks are the means around their 10% and 90% points. Its count includes its share of the bonds, so a formally empty shell has one too.", "Energies are from the Fermi level, and states are counted down to −12 eV. A shell may have gaps between its marks, so its centre is a mean and needn't be a level. Weight in a distant band can pull a mark far out, and the centre too.", "Densities of states are of both spins, and are converged to about 5%, except beside narrow peaks and in dips. Those at the Fermi level are averaged over about 0.1 eV, so beside a steep edge they take in its tail.", "The rest of the states lies in shells that aren't named, such as most elements' outer s, or in no orbital, as between the atoms. Most metals' empty p shells aren't projected on, so their neighbours' counts and shares take in part of that weight.", "The remaining notes are on the crystal's structure and ground state.", "r²SCAN puts the magnetic metals Cr, Fe and Co too low in energy beside many of their compounds, so one that has been made can seem unstable, most of all where that element is among its competing phases.", "r²SCAN can give a metal moments that are too large, or that the real one lacks, and can choose the wrong order.", "r²SCAN's large moments on Mn made several metals' volumes over 5% too large in our tests."], "caution": "The crystal's structure or ground state is in some doubt; see the notes after the results.", "values": {"filled_shells": {"Mn 3d": {"electrons_per_atom": 5.7, "centre_eV": -2.97, "lower_mark_eV": -4.7, "upper_mark_eV": -1.1}, "Co 3d": {"electrons_per_atom": 7.8, "centre_eV": -2.26, "lower_mark_eV": -4.2, "upper_mark_eV": -1.0}}, "states_at_the_fermi_level_per_eV_per_atom": 0.49, "mean_states_per_eV_per_atom_in_ranges_from_the_fermi_level": {"−1.5 to 0 eV": 1.06, "−0.3 to 0 eV": 0.42, "0 to 0.3 eV": 0.56, "0 to 1.5 eV": 0.86}, "shares_at_the_fermi_level_percent": {"Mn 3d": 56, "Co 3d": 23, "the rest": 21}, "states_at_the_fermi_level_per_eV_per_atom_of_its_element": {"Mn 3d": 0.41, "Co 3d": 0.34}}, "structure": {"cell": {"a": 3.036, "b": 4.058, "c": 24.491}, "sites": [["Mn", "4e", 0, 0.25, 0.0379], ["Mn", "4e", 0, 0.25, 0.2063], ["Mn", "4e", 0, 0.25, 0.3765], ["Mn", "4e", 0, 0.25, 0.8753], ["Co", "4e", 0, 0.25, 0.5431], ["Co", "4e", 0, 0.25, 0.7103]], "relaxed_in": "r²SCAN", "starting_structure": "a calculated one from the Alexandria database"}, "ground_state": {"method": "r²SCAN", "program": "our DFT code", "energy_above_hull_meV_per_atom": 120, "magnetic_order": "ferrimagnetic"}, "notes_on_the_results": {"notes": ["Within 1.5 eV of the Fermi level the density of states, per eV and atom and averaged over about 0.1 eV, is highest (2.02) at the lower end of that range. Within 1.5 eV of the Fermi level it is lowest (0.39) at −0.20 eV.", "The remaining notes are on the crystal's structure and ground state.", "The crystal's relaxation moved far from the starting structure.", "The crystal's relaxation began in space group I4_1/amd with 12 atoms in the primitive cell, and didn't keep that symmetry.", "The crystal lies 120 meV per atom above another structure of this formula, one from our own calculations in space group I4/mmm.", "Against the structure on which the magnetic orders were first compared, the lowest one's relaxation strains the crystal by up to 18.9% and shifts atoms by up to 0.09 Å."]}, "run_times": {"this_property": ["Our DFT code, r²SCAN single point with density of states (12 atoms, 12×12×12 k-mesh, 22×22×22 k-mesh for the density of states, spin-polarised): 4.7 min on 16 vCPUs (AMD EPYC)."]}}